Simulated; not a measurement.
{"subject": "Diffusion of one Cu adatom on one layer of pseudomorphic Ni on Ru(0001)", "series": ["Adatoms on one layer of pseudomorphic Ni on Ru(0001), in which the adatom changes", "Cu adatoms on Ru(0001), with a pseudomorphic cap beneath them, in which the cap changes"], "substrate": "The cell has Ni₁₆Ru₄₈ and one adatom, in 10.76 × 10.76 Å at 60°, and is 21.9 Å high. It was cut from the hcp crystal (a = 2.691 Å in PBEsol, and r²SCAN+rVV10's c/a of 1.577), with close-packed rows along x, and its lowest 32 atoms are held. The added element's arrangement is a chosen model, begun on the sites that continue the metal's own stacking, and wasn't compared with others, such as mixed, clustered or misfitted ones. The clean slab was relaxed in each semilocal method, also from one random shake, which found nothing lower by over 0.02 eV. No other reconstruction was tried, whatever the real face does.", "method": {"PBEsol": "Plane-wave PAW in the DFT code, with a cutoff of 420 eV (the middle of a smooth one), 3 × 3 k-points centred on Γ, Gaussian smearing of 0.15 eV extrapolated to zero, and a dipole correction. Spin is collinear, with a free moment. Each site and saddle is converged to 0.03 eV/Å on DFT's own forces, and each saddle's DFT curvature along its path is negative or nearly zero, unless a doubt says otherwise. Forces had an SCF tolerance of 1e-6 eV an atom, which is looser than the default. Each energy had the default, and the program's search for lower electronic states. In a magnetic slab that search keeps the order of the slab's moments.", "r²SCAN+rVV10": "Converged in the same way at its own lattice constant (+0.2%), with a cutoff of 510 eV. Its points began at PBEsol's, and it had no search of its own for other sites or paths.", "RPBE": "Converged in the same way at its own lattice constant (+1.6%), with a cutoff of 420 eV. Its points began at PBEsol's, and it had no search of its own for other sites or paths.", "search": "The learned potential PET-OMat-S v1.0.0, corrected to this case's 23 PBEsol points, proposed the structures. From 6 unlike places it found 2 sites and traced 1 path between sites, and 4 exchanges with one surface atom, of which DFT followed the lowest if it came within about 0.6 eV of the hops. Every energy here is DFT's, but which sites a saddle joins, and the stability of each point in other directions, rest on that corrected potential.", "left_out": "The energies have no zero-point or thermal part, and no spin–orbit coupling. The cell is neutral, and the surface has no defects but those named."}, "known_errors": ["No measurement on a strained, capped, alloyed or partly covered metal was compared. Against 87 measured barriers on flat faces, mostly of metals, r²SCAN+rVV10's median error is 26% (0.08 eV), more often too high than too low, which misses our mark of 20%. Between cases that share an adatom or a substrate and differ by over 0.1 eV, it has the right order in 169 of 186 pairs, with a mean error of 47% of the mean difference. The measurements have errors too, and those of different laboratories sometimes differ severalfold. On the 67 that all three have, the median errors are 25% in r²SCAN+rVV10, 26% in PBEsol and 19% in RPBE.", "Against 26 measured adsorption energies of metal atoms, nearly all on metals, r²SCAN+rVV10's median error is 26% (0.53 eV; always guessing the measured median gives 15%), and it binds too strongly in 21. That misses our mark of 10%.", "A harder search from other starts, begun on another potential, was made for 24 random cases of this sort. It changed none of 31 barriers by over 0.03 eV, and 2 more had a value in only one of the searches. Rearranged structures are only met by chance, and it met one over 0.1 eV below the usual search's lowest in 1 of those cases. In one its lowest site was 1.6 eV (20%) higher.", "In 15 random cases on flat metals, two more layers with a finer k-mesh and more vacuum changed barriers by a mean of 0.01 eV (2% of their mean size) and at most 0.03 eV, and adsorption energies by a mean of 0.04 eV (1% or less of their mean size) and at most 0.14 eV. In 1 case the larger cell gave no barrier. In one more the two cells' lowest sites were unlike structures, 2.8 eV apart.", "In 11 random cases on flat metals, a wider cell changed barriers by a mean of 0.01 eV (3% of their mean size) and at most 0.07 eV, and adsorption energies by a mean of 0.04 eV (1% of their mean size) and at most 0.11 eV. In one more the two cells' lowest sites were unlike structures, 1.1 eV apart."], "meanings": "An adsorption energy is from the clean slab and the free atom, and is negative where the atom binds. A barrier for hopping is the highest saddle on the lowest route that was found from the adatom's lowest site to a copy of it, less that site's energy. A structure counts as rearranged, and not as a site, if an atom of the slab has left its place, or if the adatom lies over 2 Å below where it would touch the slab from above (by covalent radii). In an exchange the adatom takes a surface atom's place, and that atom becomes the adatom. Its barrier also counts from the lowest site.", "doubts": ["Some of these results are doubtful; see the notes after them."], "energies_eV": {"barrier for hopping, in the easiest direction": {"PBEsol": 0.073, "r²SCAN+rVV10": 0.082, "RPBE": 0.072}, "barrier for exchange with a surface atom": {"PBEsol": 0.623, "r²SCAN+rVV10": 0.555, "RPBE": 0.869}, "adsorption energy": {"PBEsol": -3.411, "r²SCAN+rVV10": -3.36, "RPBE": -2.573}}, "agreement_between_methods": ["The barrier for hopping spans 0.010 eV among these 3 methods, or 13% of their mean size.", "The adsorption energy spans 0.838 eV among these 3 methods, or 27% of their mean size.", "Of the easiest hop and exchange, the easiest hop is lower in PBEsol, r²SCAN+rVV10 and RPBE.", "They agree on the sign of each energy that more than one of them gives."], "rates_per_second": {"about": "At 25, 100, 250 and 400 °C, for crossing one copy of that saddle from the site that its barrier counts from, by transition-state theory with no tunnelling or recrossing. Every method takes PBEsol's prefactors, which treat the adatom alone, on a held slab, as a quantum harmonic oscillator. The prefactors haven't been checked against measurements, and an error of 0.1 eV in a barrier changes a rate 49-fold at 25 °C and 5.6-fold at 400 °C.", "hopping, in the easiest direction": {"prefactor": "2.1e12, 2.1e12, 2.1e12, 2.1e12 (from vibrations of 3.0, 3.0 and 5.5 THz at the site, and 4.2 and 5.5 THz across the saddle)", "note": "The barrier is under 3 kT from 25 °C in PBEsol and RPBE, and from 100 °C in r²SCAN+rVV10. The motion is then no longer by separate hops, and the rate is only a scale.", "PBEsol": "1.2e11, 2.1e11, 4.1e11, 5.9e11", "r²SCAN+rVV10": "8.5e10, 1.6e11, 3.4e11, 5.0e11", "RPBE": "1.3e11, 2.2e11, 4.2e11, 6.0e11", "fastest_over_slowest": "1.5, 1.4, 1.2, 1.2"}, "exchange with a surface atom": {"prefactor": "2.1e12, 2.1e12, 2.1e12, 2.1e12 (assumed to be that for hopping in the easiest direction, so these rates may be tenfold off or more)", "PBEsol": "6.1e1, 8.0e3, 2.1e6, 4.5e7", "r²SCAN+rVV10": "8.6e2, 6.6e4, 9.3e6, 1.5e8", "RPBE": "4.2e-3, 3.8e0, 8.8e3, 6.5e5", "fastest_over_slowest": "2.0e5, 1.7e4, 1.1e3, 2.2e2"}}, "routes_in_PBEsol": {"barrier for hopping, in the easiest direction": "Routes of this height span the whole plane. On the corrected potential one of them has 2 moves, of 1.6 and 1.6 Å, and advances by (1.3, 2.3) Å.", "barrier for exchange with a surface atom": "On the corrected potential the Ni atom that is pushed out ends 3.2 Å from where the adatom was."}, "sites_and_saddles_in_PBEsol": {"lowest site": {"place": "an fcc hollow (above no atom of the second layer)", "nearest_neighbours_A": "2 Ni at 2.34, 1 Ni at 2.35", "height_over_the_clean_slab's_outermost_atom_A": 1.7, "most_displaced_atom_of_the_slab": "Ni, by 0.05 Å", "adatom's_Bader_charge_e": 0.0, "adatom's_Hirshfeld_moment_muB_along_the_top_layer's": 0.0, "change_in_the_work_function_eV": -0.19, "atoms_around_the_adatom_A": "Cu 0.00 0.00 0.00; Ni 0.00 -1.60 -1.71; Ni 1.38 0.80 -1.71; Ni -1.39 0.80 -1.71; Ni 2.66 -1.54 -1.69; Ni 0.00 3.08 -1.69; Ni -2.67 -1.54 -1.69; Ru 1.35 -0.78 -3.68; Ru -1.35 -0.78 -3.68; Ru 0.00 1.56 -3.68"}, "saddle of the hop": {"energy_over_the_lowest_site_eV": 0.073, "place": "a bridge", "nearest_neighbours_A": "2 Ni at 2.28", "height_over_the_clean_slab's_outermost_atom_A": 1.69, "most_displaced_atom_of_the_slab": "Ni, by 0.14 Å", "adatom's_Bader_charge_e": 0.0, "adatom's_Hirshfeld_moment_muB_along_the_top_layer's": 0.01, "change_in_the_work_function_eV": -0.18, "adatom's_rough_share_of_the_motion_along_the_path": 0.99, "atoms_around_the_adatom_A": "Cu 0.00 0.00 0.00; Ni -0.74 -1.28 -1.73; Ni 0.74 1.28 -1.73; Ni -1.90 1.10 -1.64; Ni 1.92 -1.10 -1.64; Ru 0.68 -0.39 -3.66; Ni -3.36 -1.18 -1.68; Ni -0.66 3.50 -1.68; Ni 0.67 -3.51 -1.68; Ni 3.38 1.18 -1.68"}, "saddle of the exchange": {"energy_over_the_lowest_site_eV": 0.623, "nearest_neighbours_A": "3 Ni at 2.18", "height_over_the_clean_slab's_outermost_atom_A": 0.63, "most_displaced_atom_of_the_slab": "Ni, by 0.57 Å", "adatom's_Bader_charge_e": -0.02, "adatom's_Hirshfeld_moment_muB_along_the_top_layer's": 0.02, "change_in_the_work_function_eV": 0.1, "adatom's_rough_share_of_the_motion_along_the_path": 0.75, "atoms_around_the_adatom_A": "Cu 0.00 0.00 0.00; Ni -1.83 1.06 -0.54; Ni 0.01 -2.11 -0.54; Ni 1.83 1.05 -0.55; Ru -1.32 -0.77 -2.55; Ru 0.01 1.54 -2.55; Ru 1.34 -0.77 -2.55; Ni -2.68 -1.55 -0.60; Ni 0.01 3.10 -0.60; Ni 2.70 -1.55 -0.60; Ru -2.71 1.57 -2.65; Ru 0.01 -3.13 -2.65; Ru 2.72 1.57 -2.65"}, "end of the exchange": {"nearest_neighbours_A": "1 Ni at 2.23, 2 Ni at 2.37, 2 Ru at 2.55", "height_over_the_clean_slab's_outermost_atom_A": 0.18, "most_displaced_atom_of_the_slab": "Ni, by 1.71 Å, with its neighbours 2 Ni at 2.16, 1 Cu at 2.23, 1 Ru at 2.45 Å", "place": "in the place of the atom that it pushed out", "adatom's_Bader_charge_e": -0.05, "adatom's_Hirshfeld_moment_muB_along_the_top_layer's": 0.01, "change_in_the_work_function_eV": 0.07, "atoms_around_the_adatom_A": "Cu 0.00 0.00 0.00; Ni 0.00 -2.20 0.33; Ni 1.42 1.89 -0.16; Ni -1.42 1.89 -0.16; Ru -1.35 0.21 -2.15; Ru 1.35 0.21 -2.15; Ni -2.70 -0.59 -0.16; Ni 2.70 -0.59 -0.16; Ru 0.00 -2.12 -2.12; Ru 0.00 2.53 -2.15; Ni 1.87 -3.19 -0.11; Ni -1.87 -3.19 -0.11; Ru 2.70 -2.12 -2.15; Ru -2.70 -2.12 -2.15; Ni 0.00 4.09 -0.17"}, "other site 1": {"energy_over_the_lowest_site_eV": 0.001, "place": "an hcp hollow (above an atom of the second layer)", "nearest_neighbours_A": "3 Ni at 2.34", "height_over_the_clean_slab's_outermost_atom_A": 1.69, "most_displaced_atom_of_the_slab": "Ni, by 0.06 Å", "adatom's_Bader_charge_e": 0.0, "adatom's_Hirshfeld_moment_muB_along_the_top_layer's": 0.0, "change_in_the_work_function_eV": -0.18, "atoms_around_the_adatom_A": "Cu 0.00 0.00 0.00; Ni -1.40 -0.81 -1.70; Ni 0.00 1.61 -1.70; Ni 1.40 -0.81 -1.70; Ni 0.00 -3.09 -1.67; Ni 2.67 1.54 -1.67; Ni -2.67 1.54 -1.67; Ru 0.00 0.00 -3.66"}}, "clean_surface": {"work_function_eV": {"PBEsol": 4.9, "r²SCAN+rVV10": 4.56, "RPBE": 4.54}, "top_layer's_d_band_centre_from_the_Fermi_level_eV": {"PBEsol": {"Ni": -1.23}}, "largest_Hirshfeld_moment_of_an_atom_muB": {"PBEsol": 0.25, "r²SCAN+rVV10": 0.83, "RPBE": 0.46}}, "free_atom": {"moment_muB": {"PBEsol": 1.0, "r²SCAN+rVV10": 1.0, "RPBE": 1.0}}, "notes_on_the_results": {"doubts": ["For the clean slab, the program warned in r²SCAN+rVV10 that it couldn't confirm the electronic state as the lowest."]}, "run_times": ["r²SCAN+rVV10 relaxation of a bulk metal in the DFT code (2 atoms): 12 s on 8 vCPUs (AMD EPYC).", "r²SCAN+rVV10 relaxation of a clean slab (64 atoms): 587 s on 16 vCPUs (AMD EPYC).", "PBEsol relaxation of a bulk metal in the DFT code (2 atoms): 8 s on 8 vCPUs (AMD EPYC).", "PBEsol relaxation of a clean slab, 2 runs (64 atoms): 59 to 303 s each on 16 vCPUs (AMD EPYC).", "search for sites and paths on the learned potential PET-OMat-S v1.0.0 (65 atoms): 146 s on 8 vCPUs (AMD EPYC).", "PBEsol single points that steer the search in the DFT code, 7 runs (65 atoms): 73 to 228 s each on 16 vCPUs (AMD EPYC, Intel Xeon).", "search for sites and paths on the learned potential PET-OMat-S v1.0.0, corrected to the DFT points so far, 5 runs (65 atoms): 103 to 210 s each on 8 vCPUs (AMD EPYC, Intel Xeon).", "PBEsol points that settle a minimum, and its search for lower states, in the DFT code, 3 runs (65 atoms): 299 to 847 s each on 16 vCPUs (AMD EPYC).", "PBEsol points that settle a saddle, and its search for lower states, in the DFT code, 2 runs (65 atoms): 315 to 582 s each on 16 vCPUs (AMD EPYC, Intel Xeon).", "PBEsol single point of a clean slab, with the search for lower states, in the DFT code (64 atoms): 292 s on 16 vCPUs (AMD EPYC).", "PBEsol states of a free atom in the DFT code (1 atoms): 11 s on 8 vCPUs (AMD EPYC).", "PBEsol single points for the adatom's vibrations in the DFT code, 2 runs (65 atoms): 307 to 608 s each on 16 vCPUs (AMD EPYC, Intel Xeon).", "r²SCAN+rVV10 single point of a clean slab, with the search for lower states, in the DFT code (64 atoms): 541 s on 16 vCPUs (AMD EPYC).", "r²SCAN+rVV10 states of a free atom in the DFT code (1 atoms): 30 s on 8 vCPUs (AMD EPYC).", "r²SCAN+rVV10 points that settle a minimum, and its search for lower states, in the DFT code, 2 runs (65 atoms): 445 to 940 s each on 16 vCPUs (AMD EPYC, Intel Xeon).", "r²SCAN+rVV10 points that settle a saddle, and its search for lower states, in the DFT code, 2 runs (65 atoms): 443 to 570 s each on 16 vCPUs (AMD EPYC).", "RPBE relaxation of a bulk metal in the DFT code (2 atoms): 8 s on 8 vCPUs (AMD EPYC).", "RPBE relaxation of a clean slab, 2 runs (64 atoms): 37 to 216 s each on 16 vCPUs (AMD EPYC).", "RPBE single point of a clean slab, with the search for lower states, in the DFT code (64 atoms): 198 s on 16 vCPUs (AMD EPYC).", "RPBE states of a free atom in the DFT code (1 atoms): 11 s on 8 vCPUs (AMD EPYC).", "RPBE points that settle a minimum, and its search for lower states, in the DFT code, 2 runs (65 atoms): 187 to 267 s each on 16 vCPUs (AMD EPYC, Intel Xeon).", "RPBE points that settle a saddle, and its search for lower states, in the DFT code, 2 runs (65 atoms): 723 to 1,193 s each on 16 vCPUs (Intel Xeon)."]}